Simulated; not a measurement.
{"fragment": "Ta(N(CH3)2)(NH)", "formula": "TaC2H7N2", "face": "ε-TaN(10-11)", "about": "Part of a network of reactions for the thermal atomic layer deposition of TaN on itself. The slab was cut from the crystal at rev-vdW-DF2's lattice (a = 5.210, c = 2.913 Å), and is 9.2 Å thick, with its lowest 58% of atoms held and N outermost. In rev-vdW-DF2 it had the lowest surface energy of 12 endings with the film's own formula, of 4 low-index faces that aren't polar, each in its smallest cell. In rev-vdW-DF2's tests of this slab with Cl, CO and an adatom, a finer k-mesh than the energies' moved an energy of adsorption by up to 0.02 eV (0.7%), a wider cell (where the site was the same) by 0.006 eV (0.3%), and more held layers by 0.03 eV (1.1%), where the percentages are of those energies' mean size. Vibrations are taken on a rigid slab, so by the reduced mass the stretch of a bond to one of its N, other than H's, can be a quarter or more too low. The film is taken to be this form of the crystal, though it may grow in another, or be amorphous.", "method": "Plane-wave PAW DFT. rev-vdW-DF2 made the structures and vibrations, from starts that learned potentials proposed, and r²SCAN+rVV10, optB88-vdW and RPBE are single points on those structures. optB88-vdW is close kin to rev-vdW-DF2, so their agreement shows little, and RPBE has no dispersion, so it binds large fragments too weakly. A star marks what is adsorbed. Each fragment is alone in its cell on a clean face, where a film that grows is crowded and rough. Energies are electronic, with no zero-point energy unless they say so. The slab is Ta48N48, with its lowest 56 atoms held, in a cell of 1.12 nm² by 27.5 Å, with a dipole correction. Its k-mesh is 2×2 shifted for structures and 3×3 shifted for energies, which are extrapolated from a Gaussian smearing of 0.2 eV. Each energy had a search for lower electronic states. rev-vdW-DF2's also tested for a magnet, and the other methods have spin only where it found one. Free molecules and solids were relaxed in rev-vdW-DF2 too, in cells and meshes of their own, and each method has one cutoff for them and the slab. Atoms count as bonded within 1.22 times the sum of their covalent radii plus 0.1 Å, and hollows of different stacking aren't told apart. Wavenumbers are with the slab held still, so by the reduced mass the stretch of a bond to one of its atoms is too low, by up to about half where that atom is much the lighter.", "search": "The learned potential PET-MAD relaxed 112 starts, which were made by docking it at random sites. It then tried 96 changes to the lowest. Another learned potential relaxed 144 more starts. DFT relaxed 5 of the proposed structures.", "known_errors": ["Against 9 binding energies of H, O and small molecules on Ru, Rh and Ir, derived from measurements, the mean absolute error was 0.33 eV (29% of the mean size) in rev-vdW-DF2, 0.49 (43%) in r²SCAN+rVV10, 0.33 (29%) in optB88-vdW and 0.29 (25%) in RPBE. In rev-vdW-DF2, all of them were too strong. RPBE's error is mostly that of NH₃ and two alkanes, which it binds too weakly or not at all. In rev-vdW-DF2, 7 differences between them of over 0.2 eV (0.61 on average) were 25% off, and 100% had the right sign. So rev-vdW-DF2 missed our pass mark (0.2 eV and 25%, with differences under 50% off and 85% right in sign). Trends between faces are barely tested. No measured case had a halogen, a precursor or a large ligand, or was on Mo or a compound.", "In all 26 whole reactions that were checked against tabulated enthalpies (of metal halides, carbonyls and RuO₄), all four methods put the way from the gaseous precursor to the film too far uphill, by a mean 1.6 to 1.9 eV a molecule (47% to 57% of the mean size). Their spread doesn't show this error, and how it's shared among the steps is unknown.", "A random 75 early fragments were searched again, about three times as hard and from another seed. In rev-vdW-DF2 that found a state over 0.1 eV lower (3% of a mean formation energy) in 6 of them, by at most 0.8 eV. The larger ones among them had had about 50 to 65 starts on PET-MAD, where later ones have 112."], "formation_energy_eV": {"reaction": "Ta(solid) + 2 CH4(g) + 2 NH3(g) → Ta(N(CH3)2)(NH)* + 3.5 H2(g)", "rev-vdW-DF2": -0.67, "r²SCAN+rVV10": -0.61, "optB88-vdW": -0.93, "RPBE": 1.02, "range": "1.95 eV, 241% of their mean size (0.32 eV without RPBE)", "signs": "differ, but only by RPBE's"}, "in_rev-vdW-DF2": {"bonded": "Ta to 1 N and 4 Ta; N to 1 Ta (×2)", "bonds_to_the_slab_Å": {"Ta1–N(s)": [2.26], "Ta1–Ta(s)": [2.77, 2.95, 3.02, 3.22], "N6–Ta(s)": [2.2], "N11–Ta(s)": [2.06]}, "own_bonds_Å": {"Ta1–C2": 2.6, "Ta1–H4": 2.17, "C2–H4": 1.15, "Ta1–N6": 2.17, "C2–N6": 1.46, "N6–C7": 1.48, "Ta1–N11": 1.97}, "bader_charge_e": -0.45, "bader_charges_e": {"Ta1": 1.14, "C2": 0.28, "N6": -1.18, "C7": 0.31, "N11": -1.43}, "work_function_eV": {"clean": 4.28, "with_it": 3.41}, "d_band_centre_of_the_bonded_atoms_when_clean_eV": 0.9, "largest_move_of_a_slab_atom_Å": 0.18, "wavenumbers_cm-1": "84 93 112 130 150 171 184 240 248 291 300 408 503 510 570 617 704 886 1024 1078 1114 1125 1182 1345 1392 1415 1428 1436 1511 2417 2878 2948 2965 3033 3055 3360", "poses_and_their_eV_above_it_on_the_structures_mesh": [["Ta to 1 N and 4 Ta; N to 1 Ta (×2)", 0.0], ["Ta to 1 N and 4 Ta; N to 1 Ta (×2)", 0.03], ["Ta to 2 N and 4 Ta; N to 2 Ta", 0.12], ["Ta to 2 N and 4 Ta; N to 2 Ta", 0.31]], "structure_Å": "Ta1 0.00 0.00 1.22; C2 0.45 -2.15 2.61; H3 0.05 -2.40 3.61; H4 1.00 -1.16 2.76; H5 1.24 -2.86 2.32; N6 -0.63 -2.04 1.63; C7 -1.95 -2.24 2.25; H8 -2.04 -3.28 2.62; H9 -2.10 -1.55 3.10; H10 -2.74 -2.07 1.51; N11 -0.78 1.81 1.25; H12 -1.64 2.09 1.73; Ta(s) 1.16 0.25 -1.28; Ta(s) -2.25 0.19 -0.77; Ta(s) -0.17 -2.39 -0.49; Ta(s) -0.08 2.75 -0.44; N(s) 1.50 -1.28 0.13"}, "run_times": ["a search for a fragment's poses with the learned potential PET-MAD (108 atoms): 855 s on 16 vCPUs (AMD EPYC).", "relaxations with a learned potential, and not DFT (108 atoms): 39 s on one shared H100.", "rev-vdW-DF2 relaxation of a slab, 6 runs (96 to 108 atoms): 72 to 4,073 s each on 16 vCPUs (AMD EPYC, Intel Xeon).", "rev-vdW-DF2 single point on a slab, with a search for lower electronic states, 3 runs (96 to 108 atoms): 88 to 793 s each on 16 vCPUs (AMD EPYC, Intel Xeon).", "r²SCAN+rVV10 single point on a slab, with a search for lower electronic states, 2 runs (96 to 108 atoms): 280 to 1,392 s each on 16 vCPUs (AMD EPYC, Intel Xeon).", "optB88-vdW single point on a slab, with a search for lower electronic states, 2 runs (96 to 108 atoms): 127 to 167 s each on 16 vCPUs (AMD EPYC, Intel Xeon).", "RPBE single point on a slab, with a search for lower electronic states, 2 runs (96 to 108 atoms): 102 to 103 s each on 16 vCPUs (AMD EPYC, Intel Xeon).", "rev-vdW-DF2 force constants of an adsorbate by finite differences in the DFT code, 2 runs (108 atoms): 955 to 1,968 s each on 16 vCPUs (AMD EPYC, Intel Xeon)."]}